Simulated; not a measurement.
{"formula": "Na2PbHfTe4", "space_group": "P2/m", "property": "relaxed structure and formation energy", "method": {"name": "r²SCAN+rVV10", "program": "dft"}, "notes": ["A learned potential took the relaxation's first steps, and DFT finished it. No distortion of lower symmetry was looked for, except any that an order of spins or orbitals brings, so the crystal may be unstable against one.", "The values with spin–orbit coupling rest on a further run, with no atom moved. All the others leave it out. In our tests on four compounds of Pb, formation energies lay 0.12 eV per atom below measured enthalpies on average without the coupling, and 0.03 below with it.", "The hull is built from a list of measured and predicted phases of these elements, in the same method. Most of those were relaxed by a learned potential and then loosely by DFT, which in a few left the potential's cell as it was.", "In our tests the cohesive energies of 22 transition metals missed by 0.4 eV per atom on average, and a compound carries its elements' errors in proportion.", "Without spin–orbit coupling, which lowers free atoms of Tl, Pb, Bi and Po, the cohesive energy is too high.", "A label such as Na1 counts that element's sites, in the structure's order.", "The formation energy is relative to bcc Na, fcc Pb, hcp Hf and trigonal Te.", "Our list of phases has no other structure of this formula, so none was compared.", "Without spin–orbit coupling, the gap in r²SCAN+rVV10 of a compound of Pb, Bi or Po can be far wider than the real one, as it is in PbTe and Bi₂Te₃.", "With spin–orbit coupling a gap in r²SCAN+rVV10 is usually too narrow, so it needn't be nearer the real one than the gap without."], "caution": "Some of these results are doubtful; see the notes after them.", "values": {"formation_energy_eV_per_atom": -0.91, "energy_above_hull_meV_per_atom": 31, "cohesive_energy_eV_per_atom": 3.67, "band_gap_eV": 0.44, "gap_is_direct": false, "least_direct_gap_eV": 0.59, "density_g_per_cm3": 6.37, "volume_Å3_per_atom": 30.71, "magnetic_order": "none", "formation_energy_with_spin_orbit_eV_per_atom": -0.881, "band_gap_with_spin_orbit_eV": 0.32, "least_direct_gap_with_spin_orbit_eV": 0.47, "dimensions_of_bonding": 3, "is_polar": false, "nearest_neighbours_Å": {"Hf–Te": 2.89, "Na–Te": 3.12, "Pb–Te": 3.16}, "neighbours": {"Na1": "6 Te (4 at 3.33 and 2 at 3.37 Å) [NaTe₆ octahedron, angles 81 to 99°]", "Na2": "6 Te at 3.12 Å [NaTe₆ octahedron, angles 82 to 98°]", "Pb": "6 Te (2 at 3.16 and 4 at 3.17 Å) [PbTe₆ octahedron, angles 82 to 98°]", "Hf": "6 Te (2 at 2.89 and 4 at 2.95 Å) [HfTe₆ octahedron, angles 86 to 94°]", "Te1": "1 Hf at 2.89 Å, 3 Na (2 at 3.12 and 1 at 3.37 Å) and 2 Pb at 3.17 Å", "Te2": "2 Hf at 2.95 Å, 3 Na (1 at 3.12 and 2 at 3.33 Å) and 1 Pb at 3.16 Å"}, "lowest_mixture_of_other_formulas": [{"formula": "Na2HfTe3", "space_group": "C2/m", "share_of_atoms": 0.75, "formation_energy_eV_per_atom": -1.092, "structure_is_from": "Alexandria"}, {"formula": "PbTe", "space_group": "Fm-3m", "share_of_atoms": 0.25, "formation_energy_eV_per_atom": -0.489, "structure_is_from": "the Materials Project"}], "energy_above_that_mixture_meV_per_atom": 31}, "structure": {"cell": {"a": 7.747, "b": 4.304, "c": 7.738, "beta": 107.82}, "sites": [["Na", "1a", 0, 0, 0], ["Na", "1e", 0.5, 0.5, 0], ["Pb", "1f", 0, 0.5, 0.5], ["Hf", "1g", 0.5, 0, 0.5], ["Te", "2m", 0.273, 0, 0.7346], ["Te", "2n", 0.2801, 0.5, 0.2771]], "relaxed_in": "r²SCAN+rVV10", "before_relaxation": {"source": "a calculated one from the Alexandria database", "space_group": "P2/m", "cell": {"a": 7.832, "b": 4.344, "c": 7.863, "beta": 107.66}, "sites": [["Na", "1a", 0, 0, 0], ["Na", "1e", 0.5, 0.5, 0], ["Pb", "1f", 0, 0.5, 0.5], ["Hf", "1g", 0.5, 0, 0.5], ["Te", "2m", 0.2737, 0, 0.7317], ["Te", "2n", 0.2827, 0.5, 0.2808]]}}, "notes_on_the_results": {"notes": ["With a gap as narrow as this crystal's, r²SCAN+rVV10 can put the wrong valley lowest, as it does in Ge.", "Through its 6 Te, Na1 shares edges with 6 Na, 4 Pb and 2 Hf, and corners with 6 Hf. Through its 6 Te, Na2 shares edges with 6 Na, 2 Pb and 4 Hf, and corners with 6 Pb. Through its 6 Te, Pb shares edges with 6 Na, 2 Pb and 4 Hf, and corners with 6 Na. Through its 6 Te, Hf shares edges with 6 Na, 4 Pb and 2 Hf, and corners with 6 Na.", "No moments survive from a start with parallel spins.", "The band gap is indirect, from the zone-boundary point k = (0.5, 0, 0) to the zone-boundary point k = (0.5, 0, −0.5). The least direct gap lies at the zone-boundary point k = (0.5, 0, 0). Here k is in the reciprocal axes of the conventional cell.", "Spin–orbit coupling changes the gap by at most a third, and on average narrows the direct gaps by under a third of the least one, so the bands are taken not to be inverted by it."], "on_the_method": {"known_error": "On compounds with a large volume per atom in our tests, it missed measured formation enthalpies by 0.06 eV per atom and volumes by 1.7% on average. Its competing phases and elements may have used any of our builds. Put on one zero, their energies agreed within 0.13 meV per atom in nine of ten, but about one magnetic run in fifty ended in another state."}}, "run_times": {"relaxation_and_ground_state": ["The learned potential PET-MAD, first guess at the structure, which DFT may not use (8 atoms): 16 s on 4 vCPUs (AMD EPYC).", "r²SCAN+rVV10 single point, 4 runs (8 atoms): from 14 s (54 k-points) to 27 s (192 k-points) on 4 vCPUs (Intel Xeon), summing to 87 s.", "r²SCAN+rVV10 relaxation (8 atoms, 80 k-points, 5 steps): 12 s on 16 vCPUs (Intel Xeon).", "r²SCAN+rVV10 single point with band energies (8 atoms, 96 k-points, bands at 163 k-points): 18 s on 16 vCPUs (Intel Xeon).", "r²SCAN+rVV10 single point with band energies (8 atoms, 96 k-points, bands at 26 k-points): 24 s on 4 vCPUs (Intel Xeon).", "r²SCAN+rVV10+SOC single point with band energies, 2 runs (8 atoms, 54 k-points): 18 s (bands at 11 k-points) and 19 s (with a search for the band edges over many further k-points) on 16 vCPUs (Intel Xeon).", "Together these used 26 vCPU-minutes."]}}